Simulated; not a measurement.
{"material": "amorphous SiO₂/largely crystalline HfO₂ with an oxide layer of 50% Ba and 50% Nb", "family": "dipole layers between amorphous silica and largely crystalline hafnia", "design": {"dopant": "Ba", "codopant": "Nb", "share": 50}, "added_cations_1e14_per_cm2": {"Ba": 3.63, "Nb": 3.63}, "method": "Learned potentials made this structure. NEP89 quenched the two films, and PET-MAD relaxed them, and then, with every mass set to 25 u, melted the middle of the stack at 5000 K, held it at 3200 K for 4.5 ps, cooled it to 1400 K in 9 ps and then to 100 K, and relaxed it. r²SCAN at 500 eV (PAW, Γ point, dipole correction) then relaxed it for up to 12 steps, towards 0.12 eV/Å. Atoms tagged 0 stayed where the potentials put them, and those tagged 2 moved as one body. The undoped stacks' and crystalline oxides' values were calculated beforehand in the DFT code, with the same PAW files. A threshold shift is the vacuum step of a blank, which is the same stack with a layer of HfO₂, less this stack's.", "check_against_measurements": "This method missed its check: for six elements, differences between mean shifts were 0.32 V off, where 0.25 was allowed and predicting no change gives 0.44. That supports a large change's direction, and not its size. The other quantities are unchecked. No measured shift was compared for Ba. No measured shift was compared for Nb.", "limits": "There is no silicon channel, gate metal or fixed charge, and the layer was put at the interface by hand. The potentials have no explicit long-range electrostatics. PET-MAD's energies favour large dipoles more than r²SCAN's do, so it probably exaggerates differences between layers. The slab's free faces can set its gap. The melt's height is fixed by an assumed volume for each oxide, which the added thickness mostly repeats.", "note": "This is one small glass. Its step scatters from glass to glass by 0.6 to 1.2 V, depending on the layer, so only the mean of many is a prediction. A state's shares are as the DFT code divides it among the atoms, and another division would give other shares.", "zero_of_the_shifts": "The blank only adds HfO₂ to HfO₂, which should shift nothing, yet its vacuum step lies 0.26 ± 0.05 V from that of the stack with no layer, for an unknown cause. So the zero of these shifts is unsure by about that much, and those from the blank were mostly more negative than the measured ones.", "threshold_shift_of_all_cells_V": {"mean": -0.804, "standard_error": 0.074, "cells": 128, "mean_from_the_stack_with_no_layer": -0.539}, "r2SCAN": {"vacuum_step_hafnia_less_silica_eV": -0.539, "slab_gap_eV": 3.279, "highest_filled_state_shares": {"O": 0.95, "Si": 0.0, "Hf": 0.05, "Ba": 0.0, "Nb": 0.0}, "lowest_empty_state_shares": {"O": 0.32, "Si": 0.01, "Hf": 0.02, "Ba": 0.0, "Nb": 0.65}, "threshold_shift_V": -0.737, "largest_force_left_eV_per_angstrom": 0.051, "dopants": {"Ba": {"effective_coordination_number": 6.15, "oxygen_bond_angstrom": 2.778, "share_of_its_oxygens_on_Si": 0.6, "share_of_its_oxygens_on_Hf": 0.24}, "Nb": {"effective_coordination_number": 4.18, "oxygen_bond_angstrom": 1.886, "share_of_its_oxygens_on_Si": 0.24, "share_of_its_oxygens_on_Hf": 0.47}}, "Si_O_Si_bridges": 45, "oxygens_on_one_Si": 7, "O_O_bonds": 0}, "structure_from_the_learned_potentials": {"cell_angstrom": [10.5, 10.5, 30.0], "elements": "O O O O O O Si O Si Si Si O O O O O Si Si Si O O O O O O Si Si Si O O O Si O O O O Si O O O O Si O O O O Si Si O O Si Si O O Si O O O O O Si Si Si Si O O O Si O O O Si O O Hf O O Hf Hf Hf O O O Hf O O O O Hf O O O Hf O O Hf O O O O Hf O Hf O O Hf O O O O O O Hf Hf Hf O Hf Hf O O O Hf Hf O Hf O O O Hf O Hf O O O O O O O O Hf Hf O O Hf O Ba O O O Nb Nb Nb O O O Ba O Nb O O Ba O O O O Ba", "tags": "0100011001001011101011011001110111101000011011110111000011000001101010102222111211211221221221212221112212222111221111111222111212112121212222111111111111111111111111", "positions_angstrom": [[2.609, 7.785, 8.4], [5.892, 6.184, 12.031], [5.663, 5.964, 8.617], [4.306, 8.141, 6.452], [8.296, 1.01, 6.288], [9.344, 6.012, 14.729], [9.005, 2.264, 11.202], [8.242, 5.737, 7.612], [5.286, 4.387, 8.551], [9.928, 6.167, 13.188], [10.488, 8.053, 6.566], [6.395, 3.799, 7.542], [2.409, 3.391, 12.68], [2.153, 3.563, 5.832], [5.384, 3.799, 10.056], [1.266, 9.846, 9.507], [2.052, 4.73, 11.92], [8.825, 5.439, 6.126], [1.287, 8.228, 9.252], [3.838, 4.085, 7.889], [4.968, 1.258, 10.315], [10.461, 7.707, 13.095], [0.274, 1.742, 6.122], [7.452, 2.241, 10.641], [4.859, 8.482, 12.025], [6.728, 1.001, 6.619], [0.624, 3.317, 6.366], [4.299, 6.918, 12.539], [7.651, 6.804, 9.976], [9.731, 0.781, 10.842], [6.477, 1.127, 8.247], [5.761, 0.199, 9.356], [0.638, 5.31, 12.578], [6.613, 9.804, 10.392], [5.563, 2.519, 12.471], [6.797, 8.0, 7.636], [0.718, 3.436, 9.524], [1.538, 8.068, 6.048], [9.853, 0.628, 8.316], [2.889, 5.972, 6.377], [6.051, 10.086, 6.195], [1.351, 8.267, 12.366], [1.313, 1.892, 9.696], [4.785, 4.361, 5.472], [6.824, 0.844, 17.156], [1.661, 4.465, 10.313], [5.941, 1.385, 13.635], [0.288, 0.615, 9.61], [9.567, 6.902, 5.828], [9.747, 3.356, 10.225], [6.288, 9.253, 11.886], [7.36, 6.715, 11.579], [9.976, 4.324, 5.796], [4.895, 9.647, 8.516], [7.15, 6.618, 8.429], [6.222, 2.207, 5.635], [1.169, 9.842, 12.544], [1.286, 7.694, 10.786], [7.487, 4.775, 5.363], [0.604, 3.731, 7.92], [3.409, 4.463, 6.355], [5.507, 8.925, 7.198], [6.265, 3.812, 5.921], [5.898, 2.52, 10.871], [2.729, 7.738, 13.105], [0.049, 7.833, 8.218], [9.054, 2.368, 12.768], [2.859, 7.511, 6.816], [8.547, 5.875, 12.316], [9.984, 9.557, 6.217], [6.495, 0.03, 12.887], [9.77, 0.587, 6.709], [8.866, 3.621, 22.623], [1.873, 8.872, 22.63], [7.116, 10.286, 23.108], [3.616, 1.226, 24.637], [0.209, 4.755, 20.977], [3.729, 0.863, 19.226], [1.904, 3.338, 20.537], [5.368, 2.373, 24.211], [3.632, 7.509, 20.702], [3.637, 4.8, 20.923], [3.621, 8.917, 24.588], [0.026, 0.863, 19.439], [3.689, 0.918, 17.13], [1.869, 6.15, 22.82], [7.119, 6.476, 24.633], [0.161, 10.023, 20.972], [7.118, 5.035, 23.107], [1.868, 3.622, 22.626], [7.243, 7.458, 20.533], [5.371, 3.619, 22.624], [3.617, 10.285, 23.112], [5.385, 7.244, 18.908], [8.868, 8.87, 22.627], [7.081, 5.966, 19.12], [0.119, 6.476, 24.635], [5.366, 0.898, 22.823], [7.118, 1.227, 24.633], [2.469, 8.589, 15.93], [0.213, 5.939, 19.319], [1.807, 1.849, 18.987], [8.867, 2.373, 24.208], [3.619, 3.668, 24.582], [1.938, 4.62, 18.966], [1.87, 7.621, 24.213], [1.868, 0.9, 22.822], [0.117, 1.228, 24.635], [3.62, 6.474, 24.633], [3.657, 2.261, 20.728], [8.908, 10.019, 18.996], [3.39, 10.04, 20.815], [0.118, 10.287, 23.111], [3.618, 5.035, 23.107], [8.895, 8.636, 20.455], [7.174, 9.98, 20.945], [5.387, 3.426, 20.483], [3.682, 6.07, 19.189], [7.067, 4.781, 20.945], [1.896, 5.647, 14.99], [8.928, 2.015, 18.957], [5.369, 7.622, 24.209], [1.868, 2.373, 24.211], [0.117, 8.918, 24.586], [5.432, 8.585, 20.463], [1.406, 9.775, 18.675], [7.099, 2.237, 20.684], [8.868, 0.897, 22.82], [1.865, 8.569, 20.488], [5.366, 8.87, 22.624], [7.148, 0.787, 19.195], [5.372, 10.04, 19.125], [5.369, 6.147, 22.818], [6.889, 2.006, 14.744], [7.115, 8.919, 24.583], [5.352, 2.061, 18.871], [7.118, 3.67, 24.585], [4.958, 3.36, 16.241], [0.115, 3.669, 24.582], [0.118, 5.037, 23.108], [8.869, 7.622, 24.212], [8.869, 6.149, 22.821], [0.106, 2.264, 20.868], [8.827, 3.386, 20.53], [4.616, 0.995, 14.492], [9.432, 0.072, 13.76], [1.877, 7.185, 18.925], [8.866, 4.822, 19.159], [7.519, 5.982, 16.936], [5.297, 1.585, 16.372], [3.129, 6.82, 15.388], [9.258, 6.624, 16.636], [0.069, 5.531, 17.205], [7.506, 8.238, 12.218], [0.088, 7.474, 20.723], [2.205, 3.513, 16.54], [3.641, 6.086, 16.993], [1.056, 9.408, 16.813], [4.638, 6.584, 14.166], [9.108, 7.274, 18.591], [2.878, 1.11, 12.188], [10.034, 8.421, 16.27], [0.68, 0.485, 16.095], [5.405, 4.762, 18.967], [3.365, 5.747, 11.829], [6.67, 4.687, 14.614]]}, "structure_after_r2SCAN": {"cell_angstrom": [10.5, 10.5, 30.0], "elements": "O O O O O O Si O Si Si Si O O O O O Si Si Si O O O O O O Si Si Si O O O Si O O O O Si O O O O Si O O O O Si Si O O Si Si O O Si O O O O O Si Si Si Si O O O Si O O O Si O O Hf O O Hf Hf Hf O O O Hf O O O O Hf O O O Hf O O Hf O O O O Hf O Hf O O Hf O O O O O O Hf Hf Hf O Hf Hf O O O Hf Hf O Hf O O O Hf O Hf O O O O O O O O Hf Hf O O Hf O Ba O O O Nb Nb Nb O O O Ba O Nb O O Ba O O O O Ba", "tags": "0100011001001011101011011001110111101000011011110111000011000001101010102222111211211221221221212221112212222111221111111222111212112121212222111111111111111111111111", "positions_angstrom": [[2.609, 7.785, 8.4], [6.034, 6.132, 11.897], [5.663, 5.964, 8.617], [4.306, 8.141, 6.452], [8.296, 1.01, 6.288], [9.47, 5.866, 14.532], [9.074, 2.314, 11.179], [8.242, 5.737, 7.612], [5.286, 4.387, 8.551], [10.078, 6.075, 13.027], [10.488, 8.053, 6.566], [6.395, 3.799, 7.542], [2.59, 3.361, 12.63], [2.153, 3.563, 5.832], [5.397, 3.755, 10.028], [1.269, 9.834, 9.488], [2.224, 4.676, 11.823], [8.825, 5.439, 6.126], [1.288, 8.225, 9.234], [3.838, 4.085, 7.889], [5.071, 1.195, 10.355], [10.602, 7.613, 13.021], [0.274, 1.742, 6.122], [7.544, 2.281, 10.558], [5.006, 8.439, 11.853], [6.728, 1.001, 6.619], [0.624, 3.317, 6.366], [4.45, 6.885, 12.383], [7.74, 6.848, 9.908], [9.792, 0.822, 10.852], [6.477, 1.127, 8.247], [5.818, 0.16, 9.344], [0.772, 5.22, 12.403], [6.765, 9.756, 10.279], [5.706, 2.531, 12.428], [6.797, 8.0, 7.636], [0.814, 3.414, 9.501], [1.538, 8.068, 6.048], [9.853, 0.628, 8.316], [2.889, 5.972, 6.377], [6.051, 10.086, 6.195], [1.448, 8.232, 12.294], [1.37, 1.861, 9.632], [4.785, 4.361, 5.472], [7.046, 0.687, 16.867], [1.851, 4.391, 10.222], [6.06, 1.334, 13.526], [0.313, 0.615, 9.597], [9.567, 6.902, 5.828], [9.863, 3.389, 10.235], [6.433, 9.21, 11.775], [7.497, 6.692, 11.502], [9.976, 4.324, 5.796], [4.895, 9.647, 8.516], [7.15, 6.618, 8.429], [6.222, 2.207, 5.635], [1.23, 9.8, 12.485], [1.327, 7.65, 10.734], [7.487, 4.775, 5.363], [0.604, 3.731, 7.92], [3.409, 4.463, 6.355], [5.507, 8.925, 7.198], [6.265, 3.812, 5.921], [5.987, 2.506, 10.829], [2.875, 7.727, 12.942], [0.049, 7.833, 8.218], [9.08, 2.459, 12.74], [2.859, 7.511, 6.816], [8.703, 5.825, 12.137], [9.984, 9.557, 6.217], [6.622, 0.003, 12.747], [9.77, 0.587, 6.709], [9.058, 3.562, 22.275], [2.065, 8.813, 22.282], [7.308, 10.226, 22.76], [3.808, 1.167, 24.289], [0.399, 4.689, 20.627], [3.901, 0.797, 18.907], [2.094, 3.285, 20.199], [5.56, 2.314, 23.863], [3.831, 7.465, 20.383], [3.825, 4.739, 20.585], [3.814, 8.858, 24.24], [0.22, 0.832, 19.117], [3.835, 0.834, 16.845], [2.061, 6.091, 22.472], [7.311, 6.417, 24.284], [0.349, 9.969, 20.631], [7.31, 4.976, 22.759], [2.061, 3.563, 22.278], [7.444, 7.403, 20.202], [5.563, 3.56, 22.276], [3.81, 10.226, 22.764], [5.575, 7.196, 18.583], [9.06, 8.811, 22.278], [7.25, 5.915, 18.797], [0.312, 6.417, 24.286], [5.559, 0.839, 22.474], [7.31, 1.168, 24.285], [2.603, 8.573, 15.663], [0.421, 5.897, 18.999], [1.992, 1.813, 18.664], [9.059, 2.314, 23.86], [3.812, 3.609, 24.234], [2.128, 4.575, 18.638], [2.062, 7.562, 23.864], [2.061, 0.841, 22.474], [0.31, 1.169, 24.287], [3.812, 6.415, 24.285], [3.867, 2.21, 20.374], [9.118, 9.971, 18.657], [3.554, 9.996, 20.487], [0.31, 10.228, 22.763], [3.811, 4.976, 22.758], [9.102, 8.58, 20.123], [7.381, 9.915, 20.598], [5.582, 3.367, 20.134], [3.869, 6.025, 18.883], [7.259, 4.718, 20.598], [2.074, 5.625, 14.717], [9.13, 1.981, 18.611], [5.561, 7.563, 23.86], [2.06, 2.314, 23.862], [0.31, 8.859, 24.238], [5.634, 8.523, 20.135], [1.582, 9.732, 18.349], [7.276, 2.184, 20.316], [9.06, 0.838, 22.472], [2.053, 8.52, 20.165], [5.559, 8.811, 22.275], [7.367, 0.705, 18.862], [5.551, 9.996, 18.826], [5.561, 6.088, 22.47], [7.044, 1.897, 14.627], [7.308, 8.86, 24.235], [5.532, 2.006, 18.452], [7.31, 3.61, 24.236], [5.131, 3.323, 15.978], [0.307, 3.61, 24.233], [0.31, 4.978, 22.76], [9.061, 7.563, 23.863], [9.061, 6.09, 22.472], [0.289, 2.21, 20.545], [9.015, 3.342, 20.179], [4.732, 0.93, 14.34], [9.469, 0.096, 13.72], [2.074, 7.142, 18.616], [9.061, 4.79, 18.817], [7.683, 5.976, 16.664], [5.488, 1.561, 16.238], [3.284, 6.804, 15.162], [9.432, 6.61, 16.387], [0.289, 5.535, 16.897], [7.637, 8.201, 12.167], [0.287, 7.414, 20.413], [2.363, 3.464, 16.208], [3.811, 6.029, 16.733], [1.182, 9.398, 16.502], [4.817, 6.585, 13.992], [9.326, 7.267, 18.29], [2.986, 1.023, 12.213], [10.155, 8.409, 15.942], [0.818, 0.486, 15.789], [5.594, 4.706, 18.63], [3.509, 5.713, 11.696], [6.87, 4.594, 14.406]]}, "run_times": ["melt and quench of 2 cells with the learned potential PET-MAD, 64 runs (166 atoms): 2,887 to 5,037 s each on 4 vCPUs (AMD EPYC, Intel Xeon).", "r²SCAN relaxation, 128 runs (166 atoms): 111 to 1,310 s each on 16 vCPUs (AMD EPYC, Intel Xeon).", "HSE06 single point, 4 runs (166 atoms): 377 to 458 s each on 16 vCPUs (AMD EPYC)."]}